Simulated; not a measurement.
{"material": "amorphous SiO₂/largely crystalline HfO₂ with an oxide layer of 50% Al and 50% Dy, at 3.6×10¹⁴ cations/cm²", "family": "thinner and thicker dipole layers between amorphous silica and largely crystalline hafnia", "design": {"dopant": "Al", "codopant": "Dy", "share": 50, "cations": 4}, "added_cations_1e14_per_cm2": {"Al": 1.81, "Dy": 1.81}, "method": "Learned potentials made this structure. NEP89 quenched the two films, and PET-MAD relaxed them, and then, with every mass set to 25 u, melted the middle of the stack at 5000 K, held it at 3200 K for 4.5 ps, cooled it to 1400 K in 9 ps and then to 100 K, and relaxed it. r²SCAN in our DFT code at 500 eV (PAW, Γ point, dipole correction) then relaxed it for up to 12 steps, towards 0.12 eV/Å. Atoms tagged 0 stayed where the potentials put them, and those tagged 2 moved as one body. The undoped stacks' and crystalline oxides' values were calculated beforehand in our DFT code, with the same PAW files. A threshold shift is the vacuum step of a blank, which is the same stack with a layer of HfO₂, less this stack's. The learned potential is poor for open 4f shells, so it melted Y in place of Dy, and only the DFT relaxation tells the two apart. There Dy is trivalent, with its 4f electrons held in the core, so their levels are left out of the gap. The blank's layer has as many cations as this one. What HSE06 adds to the blank is taken from a blank with eight. No cell was tested for whether bonds still join the silica to the hafnia.", "check_against_measurements": "At this dose the method failed its check. With La, Al and Y, mean shifts from the blank were 0.165 V off, where predicting no shift gives 0.166, though the three came out in the measured order. From the stack with no layer, which wasn't the check's zero, they were 0.05 V off. The measured values were interpolated or scaled from other doses, and the other elements and quantities are unchecked at this one. Measured with Al alone, in other stacks: +40 mV for each 10¹⁴/cm² (Suarez-Segovia et al., IEEE Electron Device Letters), and +0.12 V for 0.56 nm of its oxide (Zheng et al., IEEE Transactions on Electron Devices, 2022). Measured with Dy alone, in other stacks: about −0.25 V from a 1 nm cap, of which an unknown share reached the interface (Van Elshocht et al., Journal of Vacuum Science and Technology B 27, 209, 2009).", "limits": "There is no silicon channel, gate metal or fixed charge, and the layer was put at the interface by hand. The potentials have no explicit long-range electrostatics. PET-MAD's energies favour large dipoles more than r²SCAN's do, so it probably exaggerates differences between layers. The slab's free faces can set its gap. The melt's height is fixed by an assumed volume for each oxide, which the added thickness mostly repeats.", "note": "This is one small glass. Its step scatters from glass to glass by 0.6 to 1.2 V, depending on the layer, so only the mean of many is a prediction. A state's shares are as our DFT code divides it among the atoms, and another division would give other shares.", "caution": "Some of these results are doubtful; see the notes after them.", "zero_of_the_shifts": "The blank only adds HfO₂ to HfO₂, which should shift nothing, yet its vacuum step lies 0.21 ± 0.05 V from that of the stack with no layer, for an unknown cause. So the zero of these shifts is unsure by about that much, and those from the blank were mostly more negative than the measured ones. This layer's mean shift is negative from the blank and positive from the stack with no layer, so the calculation doesn't show which way it moves a threshold.", "threshold_shift_of_all_cells_V": {"mean": -0.112, "standard_error": 0.088, "cells": 124, "mean_from_the_stack_with_no_layer": 0.103}, "r2SCAN": {"vacuum_step_hafnia_less_silica_eV": -0.887, "slab_gap_eV": 4.139, "highest_filled_state_shares": {"O": 0.95, "Si": 0.0, "Hf": 0.05, "Al": 0.0, "Dy": 0.0}, "lowest_empty_state_shares": {"O": 0.39, "Si": 0.0, "Hf": 0.61, "Al": 0.0, "Dy": 0.0}, "threshold_shift_V": -0.442, "largest_force_left_eV_per_angstrom": 0.055, "dopants": {"Al": {"effective_coordination_number": 3.89, "oxygen_bond_angstrom": 1.765, "share_of_its_oxygens_on_Si": 0.25, "share_of_its_oxygens_on_Hf": 0.75}, "Dy": {"effective_coordination_number": 4.57, "oxygen_bond_angstrom": 2.218, "share_of_its_oxygens_on_Si": 0.55, "share_of_its_oxygens_on_Hf": 0.55}}, "Si_O_Si_bridges": 44, "oxygens_on_one_Si": 8, "O_O_bonds": 0}, "structure_from_the_learned_potentials": {"cell_angstrom": [10.5, 10.5, 28.0], "elements": "O Si O O Si O O O Si O O O Si Si O O Si O O Si Si Si O O O O O O O Si Si O O Si O Si Si O Si O O O O O O O Si O O Si O Si O Si O Si O O O Si O O O Si O O Si Si O O O O O O Hf O O Hf O Hf O Hf O O Hf O O O O O O Hf O O Hf Hf O O Hf O Hf O O O O O O Hf Hf Hf O Hf O Hf Hf O Hf O O O O Hf O O O Hf Hf O O Hf O O O Hf O O Hf O O O Hf O O O O O Al Dy O O O O Al Dy", "tags": "1110100111100111100000000110110111001101000010001111101001101001000010112221222212112121221121211111221121111122211211221122122112221211122212211111111111", "positions_angstrom": [[0.373, 6.073, 12.415], [1.215, 7.476, 11.997], [5.974, 6.181, 9.298], [5.727, 4.44, 7.509], [4.025, 8.072, 11.867], [9.86, 3.636, 6.109], [4.069, 10.345, 7.848], [7.808, 7.764, 10.853], [0.689, 1.707, 11.844], [6.859, 3.886, 9.858], [5.281, 7.834, 12.767], [3.89, 1.062, 5.505], [5.192, 7.603, 6.293], [6.204, 1.156, 11.215], [0.868, 4.868, 10.178], [3.179, 5.809, 9.36], [1.594, 6.139, 9.455], [2.062, 2.992, 5.858], [9.553, 6.292, 6.267], [6.739, 4.906, 8.666], [4.602, 10.347, 6.302], [10.162, 10.208, 6.735], [0.714, 2.523, 8.045], [4.682, 3.587, 5.421], [3.867, 2.398, 7.764], [8.922, 9.444, 13.355], [2.103, 1.221, 12.478], [0.279, 1.008, 5.938], [8.982, 2.312, 9.592], [8.47, 8.604, 9.652], [3.622, 2.554, 6.144], [1.212, 7.477, 10.369], [4.843, 1.169, 12.107], [8.823, 10.295, 11.962], [6.201, 0.14, 6.47], [4.479, 6.776, 9.137], [8.563, 4.972, 15.196], [0.82, 1.469, 10.296], [4.22, 1.172, 8.79], [3.228, 0.991, 10.062], [7.399, 4.626, 5.533], [4.439, 8.884, 5.595], [8.222, 4.952, 7.98], [5.248, 6.187, 5.498], [5.689, 1.222, 9.63], [1.017, 6.368, 7.974], [5.783, 4.693, 5.916], [9.318, 7.638, 8.603], [6.989, 1.255, 14.979], [0.072, 4.692, 11.571], [3.339, 9.543, 11.949], [3.39, 0.611, 11.636], [0.862, 8.572, 13.114], [8.778, 4.847, 6.433], [7.183, 10.406, 11.684], [7.301, 9.563, 6.972], [8.658, 9.953, 6.194], [0.616, 3.295, 12.301], [2.783, 7.064, 12.36], [10.303, 7.266, 7.358], [7.239, 2.335, 11.646], [10.142, 0.188, 8.289], [4.367, 7.405, 7.663], [8.094, 3.222, 10.614], [7.586, 9.566, 8.575], [0.325, 8.695, 6.704], [10.347, 1.604, 9.056], [0.586, 2.57, 6.43], [9.004, 4.368, 11.335], [6.732, 8.081, 6.57], [9.4, 9.665, 10.574], [4.323, 7.893, 10.284], [8.77, 9.324, 20.565], [5.271, 6.601, 20.764], [1.772, 8.075, 22.15], [3.28, 8.041, 18.181], [3.513, 1.679, 22.574], [0.018, 0.239, 21.044], [5.264, 4.072, 20.567], [0.018, 5.488, 21.051], [2.342, 4.282, 14.244], [5.273, 8.074, 22.154], [3.478, 5.288, 18.951], [3.382, 2.743, 18.459], [7.019, 0.237, 21.051], [7.903, 6.431, 14.858], [7.017, 1.677, 22.579], [0.112, 2.729, 18.716], [0.021, 9.37, 22.517], [1.769, 6.6, 20.762], [9.064, 5.122, 16.77], [8.884, 3.922, 18.47], [1.768, 1.351, 20.758], [5.765, 7.422, 17.419], [8.765, 2.824, 22.155], [1.859, 9.429, 18.396], [3.488, 10.466, 18.989], [0.204, 1.162, 14.87], [6.87, 10.366, 16.238], [0.295, 7.695, 15.6], [1.765, 2.823, 22.151], [7.024, 9.37, 22.527], [1.767, 5.65, 16.917], [9.108, 10.146, 16.559], [3.52, 6.931, 22.574], [6.962, 8.706, 15.208], [5.01, 4.732, 16.815], [5.185, 3.645, 18.405], [0.01, 1.376, 17.116], [0.01, 9.585, 14.862], [0.017, 1.676, 22.575], [3.519, 5.488, 21.049], [8.77, 6.601, 20.763], [0.883, 3.171, 14.627], [1.869, 3.92, 18.385], [8.768, 1.354, 20.761], [10.474, 6.595, 17.292], [0.273, 8.069, 18.575], [3.523, 9.373, 22.525], [0.022, 6.928, 22.578], [1.255, 10.134, 16.606], [8.982, 9.204, 18.444], [5.276, 9.321, 20.569], [5.269, 1.35, 20.765], [7.068, 4.736, 18.918], [8.772, 8.074, 22.151], [7.018, 5.486, 21.052], [10.426, 5.286, 18.922], [8.778, 2.46, 16.946], [3.518, 0.237, 21.048], [7.008, 4.119, 22.528], [1.775, 9.322, 20.564], [1.258, 2.927, 16.549], [5.265, 2.825, 22.153], [7.072, 9.944, 18.533], [0.0, 0.108, 18.866], [5.014, 9.168, 18.399], [8.759, 4.073, 20.57], [7.023, 6.927, 22.579], [1.765, 4.072, 20.568], [3.964, 6.356, 17.125], [0.011, 4.119, 22.524], [3.514, 4.122, 22.525], [5.013, 10.13, 16.758], [8.511, 7.558, 17.416], [9.965, 4.574, 14.485], [7.152, 7.333, 16.287], [1.958, 6.347, 14.567], [9.766, 1.092, 12.29], [6.274, 2.278, 17.479], [3.672, 7.041, 15.357], [7.366, 3.97, 15.018], [7.191, 2.608, 16.023], [7.318, 7.835, 13.038]]}, "structure_after_r2SCAN": {"cell_angstrom": [10.5, 10.5, 28.0], "elements": "O Si O O Si O O O Si O O O Si Si O O Si O O Si Si Si O O O O O O O Si Si O O Si O Si Si O Si O O O O O O O Si O O Si O Si O Si O Si O O O Si O O O Si O O Si Si O O O O O O Hf O O Hf O Hf O Hf O O Hf O O O O O O Hf O O Hf Hf O O Hf O Hf O O O O O O Hf Hf Hf O Hf O Hf Hf O Hf O O O O Hf O O O Hf Hf O O Hf O O O Hf O O Hf O O O Hf O O O O O Al Dy O O O O Al Dy", "tags": "1110100111100111100000000110110111001101000010001111101001101001000010112221222212112121221121211111221121111122211211221122122112221211122212211111111111", "positions_angstrom": [[0.526, 5.896, 12.401], [1.304, 7.334, 11.972], [5.974, 6.18, 9.287], [5.727, 4.44, 7.509], [4.088, 8.04, 11.879], [9.86, 3.636, 6.109], [4.069, 10.345, 7.848], [7.791, 7.688, 10.798], [0.652, 1.543, 11.771], [6.874, 3.895, 9.864], [5.368, 7.781, 12.735], [3.89, 1.062, 5.505], [5.192, 7.603, 6.293], [6.209, 1.148, 11.209], [0.862, 4.786, 10.097], [3.204, 5.763, 9.332], [1.616, 6.07, 9.423], [2.062, 2.992, 5.858], [9.553, 6.292, 6.267], [6.739, 4.906, 8.666], [4.602, 10.347, 6.302], [10.162, 10.208, 6.735], [0.714, 2.523, 8.045], [4.682, 3.587, 5.421], [3.867, 2.398, 7.764], [8.898, 9.195, 13.258], [2.074, 1.144, 12.478], [0.279, 1.008, 5.938], [9.028, 2.344, 9.639], [8.453, 8.578, 9.638], [3.622, 2.554, 6.144], [1.255, 7.376, 10.362], [4.847, 1.173, 12.105], [8.785, 10.165, 11.957], [6.201, 0.14, 6.47], [4.479, 6.776, 9.137], [8.8, 4.494, 14.987], [0.831, 1.273, 10.244], [4.22, 1.172, 8.79], [3.243, 0.955, 10.073], [7.399, 4.626, 5.533], [4.439, 8.884, 5.595], [8.222, 4.952, 7.98], [5.248, 6.187, 5.498], [5.686, 1.244, 9.621], [1.017, 6.368, 7.974], [5.783, 4.693, 5.916], [9.318, 7.638, 8.603], [7.161, 0.704, 14.733], [0.113, 4.572, 11.512], [3.399, 9.508, 11.986], [3.412, 0.572, 11.648], [0.864, 8.492, 12.955], [8.778, 4.847, 6.433], [7.181, 10.393, 11.615], [7.301, 9.563, 6.972], [8.658, 9.953, 6.194], [0.618, 3.142, 12.139], [2.87, 6.986, 12.361], [10.303, 7.266, 7.358], [7.229, 2.338, 11.656], [10.142, 0.188, 8.289], [4.367, 7.405, 7.663], [8.091, 3.228, 10.643], [7.586, 9.566, 8.575], [0.325, 8.695, 6.704], [10.347, 1.604, 9.056], [0.586, 2.57, 6.43], [9.008, 4.38, 11.362], [6.732, 8.081, 6.57], [9.388, 9.602, 10.552], [4.314, 7.886, 10.28], [8.95, 8.638, 20.363], [5.45, 5.915, 20.562], [1.951, 7.39, 21.948], [3.441, 7.418, 17.928], [3.692, 0.994, 22.372], [0.197, -0.447, 20.842], [5.443, 3.386, 20.366], [0.197, 4.802, 20.849], [2.588, 3.707, 14.062], [5.452, 7.389, 21.952], [3.677, 4.639, 18.731], [3.567, 2.114, 18.222], [7.198, -0.449, 20.849], [8.071, 5.931, 14.673], [7.196, 0.991, 22.377], [0.284, 2.122, 18.538], [0.2, 8.685, 22.315], [1.948, 5.915, 20.56], [9.158, 4.592, 16.598], [9.07, 3.335, 18.265], [1.947, 0.666, 20.556], [5.944, 6.804, 17.245], [8.944, 2.138, 21.953], [2.031, 8.803, 18.193], [3.656, 9.818, 18.794], [0.339, 0.652, 14.757], [6.998, 9.946, 16.14], [0.468, 7.152, 15.39], [1.944, 2.137, 21.949], [7.203, 8.685, 22.325], [1.955, 5.082, 16.7], [9.226, 9.645, 16.44], [3.7, 6.245, 22.372], [7.161, 8.232, 15.147], [5.245, 4.099, 16.597], [5.381, 2.985, 18.169], [0.174, 0.818, 16.956], [0.087, 9.118, 14.756], [0.197, 0.99, 22.373], [3.698, 4.802, 20.847], [8.949, 5.916, 20.561], [1.123, 2.627, 14.465], [2.067, 3.315, 18.188], [8.947, 0.668, 20.56], [10.648, 6.016, 17.069], [0.441, 7.463, 18.362], [3.702, 8.687, 22.323], [0.201, 6.243, 22.376], [1.397, 9.571, 16.43], [9.147, 8.621, 18.265], [5.455, 8.636, 20.367], [5.448, 0.664, 20.563], [7.236, 4.066, 18.716], [8.951, 7.389, 21.95], [7.197, 4.801, 20.85], [10.614, 4.675, 18.699], [8.961, 1.929, 16.714], [3.697, -0.448, 20.846], [7.188, 3.433, 22.326], [1.954, 8.636, 20.362], [1.45, 2.375, 16.376], [5.444, 2.139, 21.951], [7.224, 9.368, 18.406], [0.181, -0.51, 18.686], [5.182, 8.536, 18.206], [8.939, 3.388, 20.368], [7.202, 6.241, 22.377], [1.945, 3.386, 20.366], [4.168, 5.726, 16.909], [0.19, 3.433, 22.323], [3.693, 3.436, 22.324], [5.159, 9.537, 16.591], [8.689, 6.995, 17.242], [10.302, 4.192, 14.42], [7.332, 6.803, 16.129], [2.128, 5.755, 14.4], [9.741, 0.97, 12.281], [6.477, 1.641, 17.162], [3.913, 6.378, 15.133], [7.717, 3.399, 14.668], [7.408, 2.095, 15.714], [7.4, 7.513, 12.979]]}, "notes_on_the_results": {"known_limit": "Where our DFT code holds a lanthanide's 4f shell in the core, it uses pslibrary's PAW files with an added f projector. That projector was set by agreement with VASP, so a repeat in VASP isn't wholly independent. "}, "run_times": ["melt and quench of 2 cells with the learned potential PET-MAD, 64 runs (154 atoms): 1,965 to 4,939 s each on 4 vCPUs (AMD EPYC, Intel Xeon).", "r²SCAN relaxation in our DFT code, 126 runs (154 atoms): 100 to 594 s each on 16 vCPUs (AMD EPYC, Intel Xeon).", "HSE06 single point in our DFT code, 4 runs (154 atoms): 413 to 609 s each on 16 vCPUs (AMD EPYC)."]}